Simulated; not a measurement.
{"formula": "NaLiPbSe2", "space_group": "C2/m", "property": "relaxed structure and formation energy", "method": {"name": "r²SCAN+rVV10", "program": "dft", "known_error": "On layered crystals in our tests, it missed measured formation enthalpies by 0.08 eV per atom and volumes by 1.9% on average. Its competing phases and elements may have used any of our builds. Put on one zero, their energies agreed within 0.13 meV per atom in nine of ten, but about one magnetic run in fifty ended in another state."}, "notes": ["A learned potential took the relaxation's first steps, and DFT finished it. No distortion of lower symmetry was looked for, except any that an order of spins or orbitals brings, so the crystal may be unstable against one.", "The values with spin–orbit coupling rest on a further run, with no atom moved. All the others leave it out. In our tests on four compounds of Pb, formation energies lay 0.12 eV per atom below measured enthalpies on average without the coupling, and 0.03 below with it.", "The hull is built from a list of measured and predicted phases of these elements, in the same method. Most of those were relaxed by a learned potential and then loosely by DFT, which in a few left the potential's cell as it was.", "Without spin–orbit coupling, which lowers free atoms of Tl, Pb, Bi and Po, the cohesive energy is too high.", "A label such as Se1 counts that element's sites, in the structure's order.", "The formation energy is relative to bcc Na, bcc Li, fcc Pb and trigonal Se.", "Our list of phases has no other structure of this formula, so none was compared.", "Without spin–orbit coupling, the gap in r²SCAN+rVV10 of a compound of Pb, Bi or Po can be far wider than the real one, as it is in PbTe and Bi₂Te₃.", "With spin–orbit coupling a gap in r²SCAN+rVV10 is usually too narrow, so it needn't be nearer the real one than the gap without."], "values": {"formation_energy_eV_per_atom": -1.007, "energy_above_hull_meV_per_atom": 74, "cohesive_energy_eV_per_atom": 3.26, "band_gap_eV": 1.83, "gap_is_direct": false, "least_direct_gap_eV": 1.94, "density_g_per_cm3": 5.21, "volume_Å3_per_atom": 25.19, "magnetic_order": "none", "formation_energy_with_spin_orbit_eV_per_atom": -0.97, "band_gap_with_spin_orbit_eV": 1.62, "least_direct_gap_with_spin_orbit_eV": 1.71, "dimensions_of_bonding": 2, "is_polar": false, "nearest_neighbours_Å": {"Li–Se": 2.52, "Pb–Se": 2.84, "Na–Se": 2.86}, "neighbours": {"Na": "5 Se (1 at 2.86, 2 at 3.04 and 2 at 3.09 Å) and 1 Li at 3.06 Å", "Li": "4 Se (3 at 2.52 and 1 at 2.57 Å), 2 Li at 2.98 Å, 3 Na (1 at 3.06 and 2 at 3.23 Å) and 2 Pb at 3.39 Å [LiSe₄ tetrahedron, angles 106 to 113°]", "Pb": "4 Se (1 at 2.84, 2 at 2.92 and 1 at 3.32 Å), 2 Li at 3.39 Å and 1 Pb at 3.60 Å [PbSe₄, with angles of 84, 92, 93 and 134°; 2 more Se at 3.94 Å]", "Se1": "1 Li at 2.52 Å, 3 Na (1 at 2.86 and 2 at 3.09 Å) and 2 Pb at 2.92 Å", "Se2": "3 Li (2 at 2.52 and 1 at 2.57 Å), 2 Pb at 2.84 and 3.32 Å and 2 Na at 3.04 Å"}, "shortest_distances_of_other_pairs_Å": {"Na–Na": 3.79, "Na–Pb": 3.9}, "lowest_mixture_of_other_formulas": [{"formula": "NaLiSe", "space_group": "Pnma", "share_of_atoms": 0.6, "formation_energy_eV_per_atom": -1.356, "structure_is_from": "the Materials Project"}, {"formula": "PbSe", "space_group": "Fm-3m", "share_of_atoms": 0.4, "formation_energy_eV_per_atom": -0.669, "structure_is_from": "the Materials Project"}], "energy_above_that_mixture_meV_per_atom": 74}, "structure": {"cell": {"a": 15.11, "b": 4.216, "c": 8.007, "beta": 98.96}, "sites": [["Na", "4i", 0.2164, 0, 0.3037], ["Li", "4i", 0.1889, 0, 0.917], ["Pb", "4i", 0.4715, 0, 0.273], ["Se", "4i", 0.135, 0, 0.603], ["Se", "4i", 0.3612, 0, 0.9516]], "relaxed_in": "r²SCAN+rVV10", "before_relaxation": {"source": "a calculated one from the Alexandria database", "space_group": "C2/m", "cell": {"a": 15.353, "b": 4.297, "c": 8.136, "beta": 97.84}, "sites": [["Na", "4i", 0.2151, 0, 0.3038], ["Li", "4i", 0.1894, 0, 0.9194], ["Pb", "4i", 0.4672, 0, 0.2668], ["Se", "4i", 0.1367, 0, 0.6087], ["Se", "4i", 0.3603, 0, 0.949]]}}, "notes_on_the_results": {"notes": ["Through its 5 Se, Na shares edges with 4 Na, 3 Li and 1 Pb, and corners with 3 Li and 8 Pb. Through its 4 Se, Li shares edges with 3 Na, 2 Li and 2 Pb, and corners with 3 Na, 2 Li (Li–Se–Li 113°) and 4 Pb. Through its 4 Se, Pb shares edges with 1 Na, 2 Li and 1 Pb, and corners with 8 Na, 4 Li and 2 Pb (Pb–Se–Pb 93°).", "The strongest bonds, judged by their lengths, form layers, and the shortest contact between those is Pb–Se at 3.32 Å.", "No moments survive from a start with parallel spins.", "The band gap is indirect, from a point near k = (1, 0.15, 0) to the zone-boundary point k = (1, 0, 0). At their nearest, the two edges' k-points lie 0.23 Å⁻¹ apart. The least direct gap lies at the zone-boundary point k = (1, 0, 0). Here k is in the reciprocal axes of the conventional cell."]}, "run_times": {"relaxation_and_ground_state": ["The learned potential PET-MAD, first guess at the structure, which DFT may not use (10 atoms): 9 s on 4 vCPUs (Intel Xeon).", "r²SCAN+rVV10 single point, 2 runs (10 atoms): 11 s (24 k-points) and 37 s (36 k-points, spin-polarised) on 4 vCPUs (Intel Xeon).", "r²SCAN+rVV10 relaxation, 2 runs (10 atoms): 8 s (160 k-points, 2 steps) and 9 s (36 k-points, 9 steps) on 16 vCPUs.", "r²SCAN+rVV10 single point with band energies (10 atoms, 36 k-points, bands at 85 k-points): 9 s on 16 vCPUs (Intel Xeon).", "r²SCAN+rVV10 single point with band energies, 2 runs (10 atoms, 36 k-points): 19 s (bands at 26 k-points) and 22 s (bands at 39 k-points) on 4 vCPUs (Intel Xeon).", "r²SCAN+rVV10+SOC single point with band energies, 2 runs (10 atoms, 24 k-points): 13 s (bands at 13 k-points) and 14 s (with a search for the band edges over many further k-points) on 16 vCPUs (Intel Xeon).", "Together these used 21 vCPU-minutes."]}}